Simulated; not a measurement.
{"formula": "Y2TiPt4Ga3", "space_group": "P-4m2", "property": "plasma frequency and Fermi velocity", "method": {"name": "r²SCAN", "program": "The DFT code and BoltzTraP2 26.3.1", "known_error": "In our tests on 28 metals, its plasma frequencies missed the measured ones by 13% in the median and were mostly too high, most of all in the magnets Fe and FeSn, at 1.7 and 2.6 times the measured."}, "notes": ["BoltzTraP2 interpolated the bands from 126 irreducible k-points. The sums over the Fermi surface are at 300 K, without spin–orbit coupling. The plasma frequency is Drude's, unscreened. All electrons are taken to have one mean free path λ, which isn't calculated. Correlations that make electrons heavier are left out.", "These are the figures of the magnetic order that is given, and can change much with that order."], "caution": "The crystal's structure or ground state is in some doubt; see the notes after the results.", "structure": {"cell": {"a": 4.068, "c": 11.109}, "sites": [["Y", "2g", 0, 0.5, 0.2578], ["Ti", "1a", 0, 0, 0], ["Pt", "1c", 0.5, 0.5, 0.5], ["Pt", "1d", 0, 0, 0.5], ["Pt", "2g", 0, 0.5, 0.8562], ["Ga", "1b", 0.5, 0.5, 0], ["Ga", "2g", 0, 0.5, 0.6341]], "relaxed_in": "r²SCAN", "starting_structure": "a calculated one from the Alexandria database"}, "values": {"plasma_frequency_eV": 2.84, "rms_fermi_velocity_1e5_m_per_s": 2.9, "resistivity_times_mean_free_path_1e-16_ohm_m2": 19.3, "lowest_plasma_frequency_eV": 1.57, "highest_plasma_frequency_eV": 3.29, "resistivity_times_mean_free_path_along_best_axis_1e-16_ohm_m2": 14.5, "resistivity_times_mean_free_path_along_worst_axis_1e-16_ohm_m2": 56.8, "spin_polarisation_of_current_percent": 2}, "ground_state": {"method": "r²SCAN", "program": "dft", "energy_above_hull_meV_per_atom": 54, "magnetic_order": "ferromagnetic", "kind_of_order_is_decided_in_this_method": false}, "notes_on_the_results": {"notes": ["The plasma frequency is 3.29 eV in the ab plane and 1.57 along c, with a root mean square of 2.84.", "The resistivity times λ is 14.5 × 10⁻¹⁶ Ω m² in the ab plane and 56.8 along c, with a harmonic mean of 19.3.", "The mean plasma frequency is 2.03 eV for the majority spin and 1.98 eV for the minority spin, which add in squares. In these sums the two spins have 0.35 and 0.33 states per eV and atom, with root-mean-square velocities of 2.89 and 2.91 × 10⁵ m/s. With one relaxation time, the current's spin polarisation is 2%, in favour of the majority spin.", "The remaining notes are on the crystal's structure and ground state.", "The magnetic order is undecided, since the lowest states are too close to rank with confidence. DFT often gives a metal weak moments that the real one lacks, so this one's may not be real.", "Spin–orbit coupling takes the ground state's largest spin moment from 0.30 to 0.19 μB."]}, "run_times": {"this_property": ["r²SCAN single point with band energies, 3 runs (10 atoms, 576 k-points, spin-polarised): from 27 s (bands at 50 k-points) to 65 s (bands at 320 k-points) on 16 vCPUs (AMD EPYC), summing to 2.1 min.", "BoltzTraP2, band interpolation and Boltzmann transport, 2 runs (10 atoms, 20 bands): 4 s (50 irreducible k-points) and 5 s (126 irreducible k-points) on 4 vCPUs (AMD EPYC).", "Together these used 34 vCPU-minutes."]}}